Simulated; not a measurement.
{"step": "C2H6* → 2 CH3*", "face": "Ir(111)", "about": "Part of a network of reactions for the thermal atomic layer deposition of Ir on itself. The slab was cut from the crystal at rev-vdW-DF2's lattice (a = 3.859 Å), and is 11.1 Å thick, with its lowest 67% of atoms held. In rev-vdW-DF2's tests of this slab with Cl, CO and an adatom, a finer k-mesh than the energies' moved an energy of adsorption by up to 0.02 eV (1.0%), a wider cell (where the site was the same) by 0.05 eV (2.3%), and more held layers by 0.06 eV (2.9%), where the percentages are of those energies' mean size.", "method": "Plane-wave PAW DFT in our DFT code. rev-vdW-DF2 made the structures and vibrations, from starts that learned potentials proposed, and r²SCAN+rVV10, optB88-vdW and RPBE are single points on those structures. optB88-vdW is close kin to rev-vdW-DF2, so their agreement shows little, and RPBE has no dispersion, so it binds large fragments too weakly. A star marks what is adsorbed. Each fragment is alone in its cell on a clean face, where a film that grows is crowded and rough. Energies are electronic, with no zero-point energy unless they say so. The slab is Ir96, with its lowest 64 atoms held, in a cell of 1.03 nm² by 27.5 Å, with a dipole correction. Its k-mesh is 2×2 shifted for structures and 3×3 shifted for energies, which are extrapolated from a Gaussian smearing of 0.2 eV. Each energy had a search for lower electronic states. rev-vdW-DF2's also tested for a magnet, and the other methods have spin only where it found one. Wavenumbers are with the slab held still, so by the reduced mass the stretch of a bond to one of its atoms is too low, by up to about half where that atom is much the lighter. Reactants and products are each at their lowest found, and apart, from runs that aren't among those timed here. Free molecules and solids were relaxed in rev-vdW-DF2 too, in cells and meshes of their own, and each method has one cutoff for them and the slab. Atoms count as bonded within 1.22 times the sum of their covalent radii plus 0.1 Å, and hollows of different stacking aren't told apart.", "search": "The learned potential PET-MAD began 36 scans and 80 guesses with the bonds half made, and refined the lowest. Another learned potential climbed from 32 copies of the lowest tops. DFT tried 2 of the lowest paths, and a lower one may exist. Moves between sites and conformers are taken to be faster than the step. One calculator jumped between all these structures, which is the likely cause of any warning on its trajectory's energy.", "known_errors": ["Against 15 barriers of small molecules on Ru, Rh, Ir and NiAl, derived from measurements (three are those of functionals that match molecular beams, one of them RPBE), the mean absolute error was 0.41 eV (46% of the mean size) in rev-vdW-DF2, 0.50 (55%) in r²SCAN+rVV10, 0.35 (39%) in optB88-vdW and 0.16 (18%) in RPBE. On average rev-vdW-DF2 put the 7 from the gas 0.56 eV (77%) too low, the 5 splittings on the surface 0.29 eV (31%) too low and the 3 recombinations 0.28 eV (22%) too high. In rev-vdW-DF2, 29 differences between them of over 0.2 eV (0.87 on average) were 58% off, and 86% had the right sign. So rev-vdW-DF2 missed our pass mark (0.2 eV and 25%, with differences under 50% off and 85% right in sign). RPBE met it. Trends between faces are barely tested. No measured case had a halogen, a precursor or a large ligand, or was on Mo or a silicide.", "A random 162 steps were searched again on PET-MAD alone, about three times as hard and from another seed. In rev-vdW-DF2 its top was over 0.1 eV lower (about 14% of a typical barrier) in 24, and that much higher in 11. Only 10 of the lower ones were converged saddles that lead to the products, and those were at most 0.5 eV lower.", "As a test of the program alone, VASP made r²SCAN+rVV10 single points on the same structures for 1099 steps of smaller fragments without spin. Its barriers differed from our DFT code's by a mean 0.004 eV (0.6% of their mean size), and by at most 0.03."], "outcome": "On the lowest proposed path DFT couldn't converge this step's saddle, so the barrier is only an estimate, which may be too high or too low. The top is no stationary point: DFT relaxed it with its reacting coordinates held where PET-MAD's path was highest, and with springs on any other bond within the adsorbate that was about to part. ", "reaction_energy_eV": {"rev-vdW-DF2": 0.03, "r²SCAN+rVV10": -0.06, "optB88-vdW": 0.05, "RPBE": 0.32, "range": "0.38 eV, 330% of their mean size (0.11 eV without RPBE)", "signs": "differ"}, "in_rev-vdW-DF2": {"apart": {"C2H6*": "no bond to the slab", "CH3*": "C to 1 Ir"}, "at_the_top": {"bonds_to_the_slab_Å": {"C1–Ir(s)": [2.1], "C5–Ir(s)": [2.1]}, "own_bonds_Å": {"C1–H2": 1.12, "C1–H3": 1.08, "C1–H4": 1.08, "C5–H6": 1.08, "C5–H7": 1.12, "C5–H8": 1.08}, "bader_charge_e": -0.2, "bader_charges_e": {"C1": -0.13, "H2": -0.02, "H3": 0.03, "H4": 0.02, "C5": -0.13, "H6": 0.02, "H7": -0.02, "H8": 0.03}, "work_function_eV": {"clean": 5.75, "with_it": 5.33}, "d_band_centre_of_the_bonded_atoms_when_clean_eV": -2.13, "largest_move_of_a_slab_atom_Å": 0.12, "wavenumbers_cm-1": "229i 116 127 257 414 421 498 608 677 711 772 783 1154 1211 1318 1414 1431 1534 2710 2722 3043 3091 3164 3217"}}, "notes": ["In RPBE the reactant lies above the free molecule at this structure, so that method's rates here mean little.", "No barrier was sought between the gas and its adsorbed state."], "run_times": ["a search for a fragment's poses with the learned potential PET-MAD (104 atoms): 131 s on 16 vCPUs (AMD EPYC).", "a search for a step's saddles with the learned potential PET-MAD (104 atoms): 3,184 s on 16 vCPUs (AMD EPYC).", "rev-vdW-DF2 search for a saddle and its ends in our DFT code, with the learned potential PET-MAD choosing the steps, 2 runs (104 atoms): 741 to 5,083 s each on 16 vCPUs (AMD EPYC).", "rev-vdW-DF2 relaxation of a slab in our DFT code (96 atoms): 58 s on 16 vCPUs (AMD EPYC).", "rev-vdW-DF2 single point on a slab in our DFT code, with a search for lower electronic states, 3 runs (96 to 104 atoms): 30 to 464 s each on 16 vCPUs (AMD EPYC).", "r²SCAN+rVV10 single point on a slab in our DFT code, with a search for lower electronic states, 2 runs (96 to 104 atoms): 206 to 222 s each on 16 vCPUs (AMD EPYC).", "optB88-vdW single point on a slab in our DFT code, with a search for lower electronic states, 2 runs (96 to 104 atoms): 52 to 106 s each on 16 vCPUs (AMD EPYC).", "RPBE single point on a slab in our DFT code, with a search for lower electronic states, 2 runs (96 to 104 atoms): 39 to 57 s each on 16 vCPUs (AMD EPYC).", "searches for saddles and their ends with a learned potential, and not DFT (104 atoms): 16 s on one shared H100.", "rev-vdW-DF2 force constants of an adsorbate by finite differences in our DFT code, 2 runs (104 atoms): 490 to 767 s each on 16 vCPUs (AMD EPYC)."]}